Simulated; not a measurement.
{"material": "PdSn₄ on SiGe(110)", "family": "metallic compounds on silicon and germanium", "design": {"semiconductor": "SiGe", "face": "(110)", "contact": "PdSn4"}, "name": "PdSn₄ on SiGe(110)", "semiconductor": "SiGe", "semiconductor_face": "(110)", "contact": "PdSn4", "contact_structure": "relaxed from COD 1536196", "contact_space_group": "Ccce", "spin": "none, so any magnetic order is left out", "terminating_element": null, "segregated_element": null, "method": "Periodic cells of alternating semiconductor and contact, each with two interfaces and its own orientation of the contact, which takes the strain. The learned potential PET-MAD chose each cell's endings and arrangement. Our DFT code then relaxed all but the semiconductor's middle in r²SCAN (PAW, 480 eV). A barrier joins r²SCAN's Fermi level to the bulk's HSE06 band edges through the electrostatic potential in that middle, with spin–orbit coupling in the valence edge. It and the interface energy are means of the cell's two interfaces. The interface energy is against the bulk semiconductor and the strained contact, whose strain energy is the learned potential's, at the chemical potentials given, which are in the middle of any range that is left free, and against the pure element for any added atoms. That with no reservoir has each cell at the potentials that favour it least, of those that the two crystals allow. A relaxation has settled once its forces are under 0.12 eV/Å and the next step promises under 0.03 eV, or once they are under 0.35 eV/Å and two steps have gained under 0.03 eV.", "check_against_measurements": {"summary": "This method failed its comparison with measurements on such contacts. Against published barriers of 12 compound contacts on Si and Ge, half of them sputtered nitrides and most with one reading, it was 0.30 eV off (root mean square). The difference between two contacts was 0.36 eV off, which is worse than the 0.26 eV of predicting none, and had the right sign in only 7 of 18 pairs that differ by 0.2 eV or more. Three of the nitrides, including the worst miss, had an amorphous layer at the interface, which the calculation lacks, but it fails without them too. SiGe and interface energies are unchecked. So these values are this method's, and aren't known to be a real contact's.", "properties": {}}, "notes": ["with one cell, the barrier is that of the arrangement found, and another search could give a different one", "every interface is clean and at 0 K; the search lets the outer 3 to 4 Å of each crystal mix, which for a reactive metal can take up most or all of the contact, as that may be only 11 Å thick", "the search is short and can miss the lowest arrangement, and the barriers have no image lowering or band bending", "the k-mesh is shifted to leave out the zone's centre, so states at a band's very edge aren't sampled; a negative barrier means that the Fermi level lies in the band, and its size is rough", "VASP supplied the band edges' small steps from the k-mesh to the true extrema, and the spin–orbit shift", "SiGe is an ordered crystal, which stands for the alloy with equal parts"], "electron_barrier_eV": 0.82, "hole_barrier_eV": 0.21, "hse06_band_gap_eV": 1.03, "interface_energy_J_per_m2": 0.63, "interface_energy_with_no_reservoir_J_per_m2": 0.7, "values_are": "means over the cells", "cells_without_a_result": 0, "barrier_standard_error_eV": 0.14, "barrier_standard_error_is": "from the 0.14 eV by which such a contact's cells usually scatter", "chemical_potentials_against_the_elements_eV": {"Si": 0.01, "Ge": 0.01, "Pd": -0.65, "Sn": -0.15}, "cells": [{"contact_face": "(001)", "contact_strains_percent": [3.0, -6.2], "area_angstrom2": 108.7, "formula": "Ge70Pd16Si70Sn59", "electron_barrier_eV": 0.82, "hole_barrier_eV": 0.21, "interface_energy_J_per_m2": 0.63, "k_mesh": [4, 2, 1], "largest_force_eV_per_angstrom": 0.055, "relaxation_settled": true, "thickest_mixed_layer_angstrom": 0.0, "contact_atoms": 75, "contact_atoms_over_3.6_angstrom_from_the_semiconductors": 54, "structure_from_the_learned_potential": {"lattice_angstrom": [[3.921, 5.545, 0.0], [-11.762, 11.089, 0.0], [5.712, -5.651, 44.572]], "species": ["Sn", "Pd", "Sn", "Sn", "Sn", "Sn", "Sn", "Sn", "Sn", "Sn", "Sn", "Sn", "Pd", "Pd", "Si", "Si", "Ge", "Ge", "Si", "Si", "Ge", "Si", "Ge", "Ge", "Ge", "Si", "Ge", "Si", "Ge", "Ge", "Si", "Ge", "Si", "Si", "Si", "Si", "Si", "Si", "Si", "Ge", "Ge", "Ge", "Ge", "Ge", "Si", "Si", "Si", "Si", "Si", "Ge", "Ge", "Ge", "Ge", "Ge", "Si", "Si", "Si", "Si", "Si", "Ge", "Ge", "Ge", "Ge", "Ge", "Si", "Si", "Si", "Si", "Si", "Ge", "Ge", "Ge", "Ge", "Ge", "Si", "Si", "Si", "Si", "Si", "Ge", "Ge", "Ge", "Ge", "Ge", "Si", "Si", "Si", "Si", "Si", "Ge", "Ge", "Ge", "Ge", "Ge", "Si", "Si", "Si", "Si", "Si", "Ge", "Ge", "Ge", "Ge", "Ge", "Si", "Si", "Si", "Si", "Si", "Ge", "Ge", "Ge", "Ge", "Ge", "Ge", "Ge", "Ge", "Ge", "Si", "Si", "Ge", "Si", "Si", "Si", "Si", "Ge", "Ge", "Si", "Ge", "Si", "Si", "Ge", "Si", "Ge", "Ge", "Si", "Si", "Ge", "Ge", "Si", "Si", "Ge", "Ge", "Si", "Ge", "Si", "Si", "Ge", "Ge", "Si", "Si", "Ge", "Ge", "Si", "Pd", "Sn", "Sn", "Sn", "Sn", "Sn", "Sn", "Sn", "Sn", "Sn", "Sn", "Sn", "Pd", "Pd", "Pd", "Sn", "Sn", "Sn", "Sn", "Sn", "Sn", "Sn", "Sn", "Sn", "Sn", "Sn", "Pd", "Pd", "Pd", "Sn", "Sn", "Sn", "Sn", "Sn", "Sn", "Sn", "Sn", "Sn", "Sn", "Sn", "Sn", "Sn", "Sn", "Pd", "Pd", "Pd", "Sn", "Sn", "Sn", "Sn", "Sn", "Sn", "Sn", "Sn", "Sn", "Sn", "Sn", "Sn", "Pd", "Pd", "Pd"], "cartesian_positions_angstrom": [[-7.161, 8.747, -15.888], [-5.863, 11.107, -15.683], [0.394, 3.654, -15.427], [-3.81, 4.463, -15.303], [-2.154, 8.003, -15.378], [-7.617, 16.704, -13.871], [-3.742, 10.537, -14.227], [-0.439, 5.764, -13.64], [1.873, 7.336, -14.181], [-5.595, 7.0, -13.976], [-5.701, 13.259, -14.222], [-7.934, 11.151, -13.945], [-9.732, 12.996, -14.258], [-3.017, 6.306, -13.466], [-9.792, 13.805, -12.038], [-2.008, 8.117, -11.97], [-3.946, 4.242, -11.979], [-7.865, 15.231, -11.694], [-5.905, 8.312, -11.73], [-1.965, 2.883, -11.773], [-7.802, 9.748, -11.683], [-5.851, 13.945, -11.712], [0.063, 4.132, -11.63], [-3.902, 9.59, -11.738], [-1.958, 6.919, -9.856], [-7.843, 16.676, -9.8], [-9.796, 12.525, -9.922], [-3.923, 5.496, -9.885], [-5.865, 6.904, -9.793], [1.946, 6.954, -9.844], [0.004, 5.552, -9.738], [-5.844, 12.473, -9.814], [-7.836, 11.147, -9.777], [-3.895, 11.066, -9.845], [-9.8, 13.862, -7.899], [-1.961, 8.296, -7.879], [-1.966, 2.78, -7.86], [-5.861, 13.883, -7.86], [-5.873, 8.319, -7.849], [-3.931, 4.159, -7.873], [-7.835, 15.262, -7.852], [0.004, 4.157, -7.805], [-3.908, 9.703, -7.858], [-7.824, 9.728, -7.835], [-7.832, 11.1, -5.87], [-3.922, 5.537, -5.897], [-3.921, 11.089, -5.89], [-11.758, 11.096, -5.882], [-0.001, 5.556, -5.865], [-5.872, 12.49, -5.894], [-1.965, 6.934, -5.894], [-5.877, 6.933, -5.888], [-9.794, 12.486, -5.907], [1.962, 6.936, -5.89], [-5.881, 13.861, -3.921], [-1.96, 8.317, -3.921], [-5.881, 8.317, -3.921], [-9.802, 13.861, -3.921], [-1.96, 2.772, -3.921], [-7.841, 9.703, -3.921], [-3.921, 4.158, -3.921], [-3.921, 9.703, -3.921], [-7.841, 15.248, -3.921], [0.0, 4.158, -3.921], [-7.841, 11.089, -1.96], [-3.921, 5.545, -1.96], [-3.921, 11.089, -1.96], [0.0, 0.0, -1.96], [0.0, 5.545, -1.96], [-5.881, 12.475, -1.96], [-1.96, 6.931, -1.96], [-5.881, 6.931, -1.96], [-9.802, 12.475, -1.96], [1.96, 6.931, -1.96], [-5.881, 13.861, 0.0], [-1.96, 8.317, 0.0], [-5.881, 8.317, 0.0], [-9.802, 13.861, 0.0], [-1.96, 2.772, 0.0], [-7.841, 9.703, 0.0], [-3.921, 4.158, 0.0], [-3.921, 9.703, 0.0], [-7.841, 15.248, 0.0], [0.0, 4.158, 0.0], [-7.841, 11.089, 1.96], [-3.921, 5.545, 1.96], [-3.921, 11.089, 1.96], [-11.762, 11.089, 1.96], [0.0, 5.545, 1.96], [-5.881, 12.475, 1.96], [-1.96, 6.931, 1.96], [-5.881, 6.931, 1.96], [-9.802, 12.475, 1.96], [1.96, 6.931, 1.96], [-5.881, 13.861, 3.921], [-1.96, 8.317, 3.921], [-5.881, 8.317, 3.921], [1.96, 2.772, 3.921], [-1.96, 2.772, 3.921], [-7.841, 9.703, 3.921], [-3.921, 4.158, 3.921], [-3.921, 9.703, 3.921], [-7.841, 15.248, 3.921], [0.0, 4.158, 3.921], [-7.844, 11.082, 5.887], [-3.919, 5.543, 5.898], [-3.912, 11.085, 5.889], [-11.769, 11.097, 5.868], [-0.006, 5.543, 5.89], [-5.878, 12.463, 5.866], [-1.958, 6.937, 5.9], [-5.874, 6.935, 5.892], [-9.804, 12.475, 5.88], [1.953, 6.937, 5.891], [-7.851, 15.24, 7.807], [-7.84, 9.681, 7.842], [-3.899, 9.702, 7.86], [-0.015, 4.168, 7.868], [-5.887, 13.851, 7.815], [-9.816, 13.862, 7.84], [-3.919, 4.175, 7.885], [-1.974, 2.775, 7.862], [-5.863, 8.313, 7.866], [-1.95, 8.31, 7.883], [3.898, 5.56, 9.74], [-5.872, 12.441, 9.753], [-9.805, 12.467, 9.794], [-7.846, 11.068, 9.801], [1.926, 6.929, 9.825], [-3.893, 11.087, 9.827], [-0.032, 5.534, 9.855], [-5.85, 6.935, 9.844], [-3.907, 5.525, 9.89], [-1.972, 6.952, 9.881], [-7.839, 15.234, 11.648], [-5.898, 13.844, 11.675], [-9.811, 13.868, 11.746], [-7.842, 9.668, 11.762], [-0.038, 4.106, 11.804], [-5.839, 8.36, 11.795], [-1.986, 2.706, 11.844], [-3.906, 9.782, 11.849], [-3.921, 4.157, 11.9], [-1.977, 8.315, 11.905], [-9.813, 12.43, 13.648], [-7.757, 16.493, 13.668], [-7.865, 11.08, 13.701], [-6.014, 12.6, 13.707], [1.995, 6.742, 13.736], [-0.028, 5.471, 13.774], [-3.961, 11.299, 13.759], [-5.848, 7.021, 13.763], [-1.93, 6.958, 13.93], [-3.99, 5.474, 13.968], [-0.909, 9.068, 15.276], [-6.945, 14.627, 15.388], [-2.277, 2.483, 16.052], [-3.444, 10.021, 15.995], [-9.506, 13.442, 16.131], [-8.199, 10.144, 16.179], [0.096, 4.307, 16.162], [-5.893, 8.25, 16.204], [-1.677, 7.176, 17.007], [-3.933, 5.276, 17.051], [-4.932, 12.583, 17.203], [-0.33, 0.152, 17.586], [0.719, 6.252, 18.02], [-6.296, 6.245, 18.043], [-9.143, 11.727, 18.178], [-8.438, 14.166, 19.271], [-3.046, 3.193, 19.234], [-9.414, 9.239, 19.325], [-2.761, 9.27, 19.121], [-0.144, 3.966, 19.403], [-4.201, 12.032, 20.211], [-10.681, 12.09, 20.4], [-1.509, 6.569, 20.222], [-7.145, 11.347, 20.17], [2.127, 5.99, 20.43], [-4.445, 5.946, 20.216], [-7.642, 8.882, 21.506], [1.643, 3.466, 21.496], [-0.969, 9.023, 21.341], [-5.725, 8.647, 19.396], [-9.874, 10.018, 22.607], [-0.614, 4.59, 22.56], [-3.432, 8.768, 25.601], [-5.218, 8.011, 22.468], [-7.96, 13.252, 22.577], [1.226, 7.979, 22.641], [-3.159, 10.243, 22.412], [-4.625, 12.749, 23.646], [0.635, 1.772, 23.629], [-1.947, 7.277, 23.372], [-6.785, 10.501, 23.665], [2.492, 5.041, 23.676], [-4.194, 5.187, 23.537], [-9.022, 11.592, 24.804], [0.262, 6.313, 24.68], [-6.571, 5.741, 24.919], [-6.293, 8.304, 25.826], [-8.597, 14.096, 25.883], [-3.18, 3.196, 25.979], [-9.608, 9.057, 25.87], [-0.277, 3.769, 25.727], [-2.625, 8.91, 28.569], [-4.35, 11.407, 27.175], [-10.779, 11.847, 27.036], [-1.544, 6.562, 26.812], [-7.4, 11.196, 27.096], [1.869, 5.926, 26.978], [-4.524, 5.782, 26.752], [-7.952, 8.481, 27.964], [1.36, 3.348, 27.932], [-0.166, 9.92, 29.0]]}, "structure_relaxed_in_r2scan": {"lattice_angstrom": [[3.921, 5.545, 0.0], [-11.762, 11.089, 0.0], [5.72, -5.55, 44.582]], "species": ["Sn", "Pd", "Sn", "Sn", "Sn", "Sn", "Sn", "Sn", "Sn", "Sn", "Sn", "Sn", "Pd", "Pd", "Si", "Si", "Ge", "Ge", "Si", "Si", "Ge", "Si", "Ge", "Ge", "Ge", "Si", "Ge", "Si", "Ge", "Ge", "Si", "Ge", "Si", "Si", "Si", "Si", "Si", "Si", "Si", "Ge", "Ge", "Ge", "Ge", "Ge", "Si", "Si", "Si", "Si", "Si", "Ge", "Ge", "Ge", "Ge", "Ge", "Si", "Si", "Si", "Si", "Si", "Ge", "Ge", "Ge", "Ge", "Ge", "Si", "Si", "Si", "Si", "Si", "Ge", "Ge", "Ge", "Ge", "Ge", "Si", "Si", "Si", "Si", "Si", "Ge", "Ge", "Ge", "Ge", "Ge", "Si", "Si", "Si", "Si", "Si", "Ge", "Ge", "Ge", "Ge", "Ge", "Si", "Si", "Si", "Si", "Si", "Ge", "Ge", "Ge", "Ge", "Ge", "Si", "Si", "Si", "Si", "Si", "Ge", "Ge", "Ge", "Ge", "Ge", "Ge", "Ge", "Ge", "Ge", "Si", "Si", "Ge", "Si", "Si", "Si", "Si", "Ge", "Ge", "Si", "Ge", "Si", "Si", "Ge", "Si", "Ge", "Ge", "Si", "Si", "Ge", "Ge", "Si", "Si", "Ge", "Ge", "Si", "Ge", "Si", "Si", "Ge", "Ge", "Si", "Si", "Ge", "Ge", "Si", "Pd", "Sn", "Sn", "Sn", "Sn", "Sn", "Sn", "Sn", "Sn", "Sn", "Sn", "Sn", "Pd", "Pd", "Pd", "Sn", "Sn", "Sn", "Sn", "Sn", "Sn", "Sn", "Sn", "Sn", "Sn", "Sn", "Pd", "Pd", "Pd", "Sn", "Sn", "Sn", "Sn", "Sn", "Sn", "Sn", "Sn", "Sn", "Sn", "Sn", "Sn", "Sn", "Sn", "Pd", "Pd", "Pd", "Sn", "Sn", "Sn", "Sn", "Sn", "Sn", "Sn", "Sn", "Sn", "Sn", "Sn", "Sn", "Pd", "Pd", "Pd"], "cartesian_positions_angstrom": [[-7.17, 8.691, -15.865], [-5.916, 11.097, -15.705], [0.442, 3.633, -15.415], [-3.77, 4.458, -15.28], [-2.134, 7.985, -15.376], [-7.553, 16.796, -13.841], [-3.789, 10.504, -14.248], [-0.413, 5.756, -13.65], [1.883, 7.367, -14.199], [-5.595, 6.953, -13.95], [-5.795, 13.255, -14.207], [-7.946, 11.096, -13.895], [-9.616, 13.061, -14.196], [-2.986, 6.318, -13.474], [-9.768, 13.834, -11.961], [-2.011, 8.138, -11.934], [-3.956, 4.23, -11.942], [-7.847, 15.273, -11.68], [-5.912, 8.293, -11.707], [-1.97, 2.872, -11.765], [-7.82, 9.712, -11.65], [-5.879, 13.926, -11.679], [0.051, 4.126, -11.611], [-3.921, 9.59, -11.72], [-1.967, 6.923, -9.838], [-7.839, 16.69, -9.769], [-9.798, 12.531, -9.892], [-3.928, 5.498, -9.86], [-5.874, 6.885, -9.782], [1.95, 6.96, -9.833], [0.008, 5.567, -9.732], [-5.866, 12.456, -9.794], [-7.853, 11.132, -9.751], [-3.916, 11.064, -9.824], [-9.796, 13.877, -7.882], [-1.966, 8.299, -7.866], [-1.961, 2.783, -7.855], [-5.878, 13.87, -7.846], [-5.888, 8.304, -7.842], [-3.928, 4.153, -7.866], [-7.836, 15.269, -7.837], [0.004, 4.166, -7.804], [-3.924, 9.687, -7.854], [-7.838, 9.709, -7.825], [-7.84, 11.093, -5.872], [-3.925, 5.535, -5.892], [-3.924, 11.081, -5.89], [-11.758, 11.095, -5.874], [-0.001, 5.553, -5.862], [-5.878, 12.48, -5.884], [-1.967, 6.934, -5.886], [-5.883, 6.926, -5.878], [-9.796, 12.489, -5.903], [1.962, 6.938, -5.888], [-5.881, 13.861, -3.921], [-1.96, 8.317, -3.921], [-5.881, 8.317, -3.921], [-9.802, 13.861, -3.921], [-1.96, 2.772, -3.921], [-7.841, 9.703, -3.921], [-3.921, 4.158, -3.921], [-3.921, 9.703, -3.921], [-7.841, 15.248, -3.921], [0.0, 4.158, -3.921], [-7.841, 11.089, -1.96], [-3.921, 5.545, -1.96], [-3.921, 11.089, -1.96], [0.0, 0.0, -1.96], [0.0, 5.545, -1.96], [-5.881, 12.475, -1.96], [-1.96, 6.931, -1.96], [-5.881, 6.931, -1.96], [-9.802, 12.475, -1.96], [1.96, 6.931, -1.96], [-5.881, 13.861, 0.0], [-1.96, 8.317, 0.0], [-5.881, 8.317, 0.0], [-9.802, 13.861, 0.0], [-1.96, 2.772, 0.0], [-7.841, 9.703, 0.0], [-3.921, 4.158, 0.0], [-3.921, 9.703, 0.0], [-7.841, 15.248, 0.0], [0.0, 4.158, 0.0], [-7.841, 11.089, 1.96], [-3.921, 5.545, 1.96], [-3.921, 11.089, 1.96], [-11.762, 11.089, 1.96], [0.0, 5.545, 1.96], [-5.881, 12.475, 1.96], [-1.96, 6.931, 1.96], [-5.881, 6.931, 1.96], [-9.802, 12.475, 1.96], [1.96, 6.931, 1.96], [-5.881, 13.861, 3.921], [-1.96, 8.317, 3.921], [-5.881, 8.317, 3.921], [1.96, 2.772, 3.921], [-1.96, 2.772, 3.921], [-7.841, 9.703, 3.921], [-3.921, 4.158, 3.921], [-3.921, 9.703, 3.921], [-7.841, 15.248, 3.921], [0.0, 4.158, 3.921], [-7.842, 11.083, 5.882], [-3.924, 5.538, 5.898], [-3.912, 11.082, 5.891], [-11.768, 11.095, 5.865], [-0.009, 5.538, 5.89], [-5.877, 12.465, 5.864], [-1.963, 6.935, 5.899], [-5.875, 6.936, 5.889], [-9.803, 12.476, 5.877], [1.951, 6.934, 5.888], [-7.843, 15.248, 7.805], [-7.839, 9.689, 7.836], [-3.903, 9.703, 7.863], [-0.018, 4.158, 7.86], [-5.883, 13.852, 7.808], [-9.807, 13.868, 7.83], [-3.927, 4.163, 7.877], [-1.98, 2.766, 7.859], [-5.866, 8.313, 7.86], [-1.96, 8.301, 7.886], [3.904, 5.566, 9.737], [-5.871, 12.442, 9.739], [-9.802, 12.473, 9.779], [-7.845, 11.078, 9.79], [1.927, 6.921, 9.82], [-3.89, 11.092, 9.826], [-0.033, 5.528, 9.842], [-5.85, 6.941, 9.84], [-3.914, 5.521, 9.875], [-1.975, 6.945, 9.891], [-7.832, 15.244, 11.638], [-5.901, 13.845, 11.648], [-9.797, 13.877, 11.723], [-7.852, 9.668, 11.737], [-0.033, 4.091, 11.777], [-5.849, 8.375, 11.778], [-1.975, 2.691, 11.835], [-3.906, 9.778, 11.847], [-3.91, 4.142, 11.879], [-1.974, 8.318, 11.903], [-9.8, 12.444, 13.62], [-7.737, 16.502, 13.66], [-7.865, 11.089, 13.656], [-6.012, 12.592, 13.667], [1.996, 6.724, 13.732], [-0.008, 5.423, 13.758], [-3.959, 11.303, 13.74], [-5.858, 7.044, 13.75], [-1.924, 6.881, 13.894], [-3.998, 5.512, 13.906], [-0.888, 9.086, 15.176], [-6.893, 14.594, 15.344], [-2.299, 2.438, 16.061], [-3.451, 10.032, 15.993], [-9.474, 13.442, 16.116], [-8.208, 10.167, 16.14], [0.079, 4.249, 16.157], [-5.935, 8.275, 16.202], [-1.718, 7.172, 16.88], [-3.987, 5.26, 16.993], [-4.991, 12.534, 17.199], [-0.393, 0.15, 17.554], [0.61, 6.205, 18.057], [-6.351, 6.232, 18.046], [-9.126, 11.717, 18.179], [-8.414, 14.159, 19.279], [-3.095, 3.202, 19.177], [-9.377, 9.21, 19.308], [-2.764, 9.216, 19.065], [-0.131, 3.859, 19.386], [-4.2, 12.007, 20.23], [-10.676, 12.051, 20.377], [-1.485, 6.51, 20.129], [-7.135, 11.353, 20.136], [2.104, 5.929, 20.388], [-4.486, 5.909, 20.189], [-7.669, 8.9, 21.524], [1.64, 3.415, 21.514], [-1.028, 8.979, 21.312], [-5.737, 8.589, 19.446], [-9.91, 10.053, 22.614], [-0.644, 4.585, 22.528], [-3.215, 8.962, 25.622], [-5.381, 7.781, 22.581], [-7.93, 13.212, 22.578], [1.232, 7.902, 22.579], [-3.345, 10.058, 22.416], [-4.698, 12.766, 23.624], [0.614, 1.775, 23.64], [-1.976, 7.232, 23.347], [-6.769, 10.474, 23.68], [2.538, 4.993, 23.667], [-4.139, 5.069, 23.477], [-9.004, 11.616, 24.798], [0.306, 6.286, 24.615], [-6.457, 5.897, 24.729], [-6.081, 8.383, 25.908], [-8.589, 14.132, 25.925], [-3.164, 3.206, 26.039], [-9.547, 9.059, 25.858], [-0.244, 3.795, 25.725], [-2.604, 9.072, 28.553], [-4.32, 11.538, 27.056], [-10.766, 11.872, 27.007], [-1.522, 6.575, 26.715], [-7.383, 11.292, 27.08], [1.876, 5.982, 26.987], [-4.488, 5.846, 26.718], [-7.875, 8.575, 27.931], [1.354, 3.411, 27.952], [-0.156, 10.038, 29.01]]}}], "notes_on_the_results": {"notes": ["the search could add or remove atoms at the chemical potentials given, as if from a reservoir, and the interface energy includes what that gained; had the two crystals been their only source, with pure elements left over, the same cells would give 0.70 J/m², or less if those elements reacted in turn"]}, "run_times": ["structure search with the learned potential PET-MAD (215 atoms): 550 s on 16 vCPUs (Intel Xeon).", "r²SCAN relaxation in our DFT code (215 atoms): 273 s on 60 vCPUs (AMD EPYC).", "r²SCAN single point in our DFT code (215 atoms): 967 s on 60 vCPUs (AMD EPYC)."]}